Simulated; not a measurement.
{"film": "amorphous In–Ga–Zn oxide (In:Ga:Zn = 1:4:1)", "defect": "one added H", "method": "Plane-wave PAW DFT in VASP 6.6.1, with the potentials In_d, Ga_d_GW, Zn, O and H, at 450 eV, in a periodic amorphous cell of about 72 metal atoms, made self-consistent at the one k-point (¼, ¼, ¼). Each run begins with a rough one in PBEsol, which in a charged cell gives a BRMIX warning, as it starts from neutral atoms. Every run is a single point at a structure that r²SCAN relaxed in our DFT code, in a cell that a learned potential had quenched. A defect's structure is a minimum from a search about one site. It needn't be the lowest there, nor its charge the stable one. The cell has one defect for about 100 O, and a uniform background cancels any charge. Its O are matched to the perfect film's by the least movement, which also names any vacant site, and a distance from the defect is from the nearest of that site and its H. r²SCAN and LAK are meta-GGAs, and HSE06 is a screened hybrid. A shift is a core electron's binding energy, as XPS sees it, less its element's mean in the perfect cell. An initial-state shift has no hole, and is that of the depth of r²SCAN's 1s level, for the metals too. A shift with the hole comes from the cost in total energy of taking an electron from one atom's O 1s, In 3d, Ga 2p or Zn 2p shell and out of the cell, while the valence electrons relax, without spin, and the atoms and the other core electrons are held. That cost less the 1s level's depth is set against its mean over eight O, or two atoms of that metal, drawn at random from the perfect cell, and the difference is added to the initial-state shift. A defect's cell is aligned with the perfect one on the levels of the half of the atoms that lie furthest from the defect. The atoms described are any hydroxyl's O, the nearest metal to any H on metal and, where electrons are trapped, the nearby metal or pair of metals whose spheres gain most s electrons in r²SCAN. Beside an H, those must also match the metals that hold the electrons in our DFT code. If that leaves no O or no metal, the most changed one is added, which is that within 4 Å whose 1s level the defect moves most, up or down. In, Ga and Zn count as bonded to O within 2.65, 2.35 and 2.5 Å, and to H within 2.45, 2.2 and 2.25, and H to O within 1.3.", "film's_making": "The film is modelled by 8 cubic, periodic and stoichiometric cells of 174 atoms, with no surface and no hydrogen of their own. A learned potential cooled each from a melt, at 10 K/ps from 1,900 to 700 K, at no pressure. r²SCAN relaxed the cells to zero pressure, though a cube keeps a shear stress of about 1 GPa, and aged them: it put a vacancy (neutral, and +2) or a proton at each O, or a hydride beside each metal atom, relaxed, undid that and relaxed again, and kept any form that was over 0.04 eV lower with no O–O or metal–metal bond. A wider search can still find lower ones. A sputtered or ALD film isn't made so, and its structure may differ.", "known_errors": "An initial-state shift can have the wrong sign beside a defect: in our first 450 or so defects, r²SCAN's hole added 0.4 to 1.0 eV at a hydroxyl, and took 0.3 to 1.0 eV from a metal with trapped electrons, 0.2 ± 0.1 from a hydride's metal and 0.1 ± 0.2 from an O beside a vacancy. Beside a charged defect that was alone, with no free carriers, the shifts would be roughly 0.2 eV higher for each positive charge and lower for each negative one, which can be 100% of them, and that isn't added. The few drawn atoms leave the zero of the shifts with a hole unsure by about 0.04 eV, or 8% of a shift of 0.5 eV. In five defects' cells, a cutoff of 600 eV or four k-points moved r²SCAN's shifts by at most 0.01 eV, or 2% of their mean size. Between gases, such shifts were within about 5% of those of PySCF with all electrons, though each metal had only two or three gases. No larger cell was tried, and no second code has repeated a film.", "lab_check": "Against hydroxyls' measured O 1s shifts in eight crystalline hydroxides and oxyhydroxides, r²SCAN's were 14% (0.16 eV) off on average, mostly too small, which passes our bar of 25%. LAK's and HSE06's were 12% off. In amorphous InGaZnO₄, ZnGa₂O₄ and ZnAl₂O₄, seven separations of O 1s from a metal's line, less the same in that metal's own oxide, were 92% (0.23 eV) off in r²SCAN, which misses that bar, though the sources themselves scatter by 0.1 to 0.3 eV. The shifts of metal–metal bonds in GaSe and InSe had the right sign and were 33% too small, but are too few for a test. No shift at a vacancy or a hydride was checked.", "series": "XPS shifts: added H atoms in amorphous In–Ga–Zn oxide (In:Ga:Zn = 1:4:1)", "cell": {"name": "cell 8, site 91", "atoms_with_no_defect": "In12 Ga48 Zn12 O102", "side_Å": 12.8, "film's_density_g/cm³": 5.53}, "charge": "+1", "hydrogen_is": "a hydroxyl", "atoms_within_4_Å_of_the_defect_or_described_below,_by_their_numbers_in_this_cell,_xyz_in_Å": "H 174: 0.00 0.00 0.00; O 159: 0.02 -0.33 -0.93; O 135: -0.11 0.58 1.90; O 132: -2.25 0.26 0.12; Ga 56: -1.61 0.69 -1.66; Ga 27: -0.52 -2.15 -0.96; O 91: 1.73 2.11 -0.39; Ga 23: -1.89 1.37 1.50; O 117: 0.66 -2.92 0.18; Zn 63: 2.15 0.92 -1.88; O 102: -1.22 2.44 -1.32; Ga 14: 0.18 -0.94 2.90; In 6: 2.48 -1.93 0.34; O 166: 1.88 -1.37 2.28; Ga 19: 0.51 3.11 -1.31; O 130: -0.79 2.97 1.51; Ga 57: 0.55 2.22 2.58; O 115: -2.24 -2.57 -0.61; O 74: 3.41 -0.41 -0.78; O 156: -0.84 0.50 -3.49; O 90: 1.87 -0.63 -3.04; Ga 32: -3.45 -1.14 -0.38; O 126: -1.20 -2.20 2.74; O 144: -0.10 -2.54 -2.74; O 80: -3.25 -0.18 -2.09; Ga 38: 0.27 -0.99 -3.82", "atoms": [{"line": "O 1s of atom 159", "is": "a hydroxyl's O", "neighbours_(and_how_many_O_each_metal_has)": "Ga at 1.90 Å (4 O), Ga at 2.05 Å (5 O); H at 0.984 Å", "from_the_defect_Å": 0.98, "in_the_perfect_film": "Ga at 1.82 Å (4 O), Ga at 1.88 Å (5 O), Zn at 2.06 Å (5 O)", "moved_from_there_Å": 0.31, "initial-state_shift_in_r²SCAN_eV": 1.21, "of_which_the_change_from_the_perfect_film_eV": 1.51, "shift_with_the_hole_eV": {"r²SCAN": 1.78, "LAK": 1.91, "HSE06": 1.82}}, {"line": "Ga 2p of atom 56", "is": "the most changed metal within 4 Å", "neighbours": "O at 1.83, 1.90, 1.94, 1.99 and 2.05 Å; nearest metal Ga at 2.89 Å", "from_the_defect_Å": 2.41, "in_the_perfect_film": "O at 1.84, 1.88, 1.91, 1.95 and 2.12 Å; nearest metal Ga at 2.88 Å", "moved_from_there_Å": 0.08, "initial-state_shift_in_r²SCAN_eV": 0.19, "of_which_the_change_from_the_perfect_film_eV": 0.44, "shift_with_the_hole_eV": {"r²SCAN": 0.18, "LAK": 0.21, "HSE06": 0.2}}], "other_atoms_within_4_Å": {"columns": "the atom (and its neighbours), its distance from the defect in Å, its initial-state shift in r²SCAN, and the change in that from the perfect film, in eV", "rows": ["O 135 (Ga3) 1.99 0.04 0.34", "O 132 (Ga3) 2.27 -0.57 0.18", "Ga 27 (4 O) 2.42 0.38 0.38", "O 91 (InGaZn) 2.76 -0.25 0.07", "Ga 23 (5 O) 2.77 -0.05 0.11", "O 117 (InGa2) 2.99 0.52 0.07", "Zn 63 (5 O) 3.00 -0.08 0.03", "O 102 (InGa2) 3.03 -0.11 0.06", "Ga 14 (4 O) 3.05 0.05 0.09", "In 6 (4 O) 3.16 0.69 0.02", "O 166 (In2Ga) 3.26 0.22 0.02", "Ga 19 (4 O) 3.41 0.11 0.05", "O 130 (Ga3) 3.43 0.09 0.10", "Ga 57 (4 O) 3.45 -0.10 0.15", "O 115 (Ga2Zn) 3.46 0.05 0.07", "O 74 (InGa2Zn) 3.52 0.49 -0.09", "O 156 (Ga4) 3.62 0.52 0.21", "O 90 (Ga2Zn) 3.62 -0.57 0.09", "Ga 32 (5 O) 3.66 -0.46 0.06", "O 126 (Ga2Zn) 3.71 0.38 0.03", "O 144 (Ga3) 3.74 0.64 0.25", "O 80 (InGa2) 3.86 -0.11 0.11", "Ga 38 (4 O) 3.95 -0.06 0.10"]}, "initial-state_shifts_in_r²SCAN_of_the_cell's_101_O_other_than_a_hydroxyl's": {"mean_change_from_the_perfect_film_of_the_14_within_4_Å_eV": 0.11, "greatest_eV": {"here": 0.94, "at_the_same_sites_in_the_perfect_film": 0.79}, "number_over_+0.8_eV": {"here": 1, "at_the_same_sites_in_the_perfect_film": 0}}, "rough_addition_to_the_shifts_beside_the_defect_if_it_were_alone,_with_no_background_or_free_carriers,_as_a_point_charge_in_the_film's_calculated_static_permittivity_eV": 0.22, "mean_seconds_for_one_hole_on_16_vCPUs,_with_the_last_two_starting_from_r²SCAN's_orbitals": {"the start in PBEsol": 324, "r²SCAN": 562, "LAK": 517, "HSE06": 3509}, "run_times": ["r²SCAN ground state, with core levels and field gradients, in VASP, 2 runs (174 to 175 atoms): 670 to 799 s each on 16 vCPUs (AMD EPYC, Intel Xeon).", "single points with a core hole in r²SCAN, then LAK, then HSE06, in VASP, 2 runs (175 atoms): 4,836 to 4,993 s each on 16 vCPUs (AMD EPYC).", "LAK ground state, with core levels and field gradients, in VASP (175 atoms): 796 s on 16 vCPUs (AMD EPYC).", "HSE06 ground state, with core levels and field gradients, in VASP (175 atoms): 3,159 s on 16 vCPUs (AMD EPYC)."]}